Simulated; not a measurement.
{"formula": "Ca3Au2Sn3", "space_group": "Cmcm", "property": "relaxed structure and formation energy", "method": {"name": "r²SCAN", "program": "our DFT code", "known_error": "On alloys and other crystals with few anions or none in our tests, it missed measured formation enthalpies by 0.05 eV per atom and volumes by 1.5% on average. Its competing phases and elements may have used any of our builds. Put on one zero, their energies agreed within 0.13 meV per atom in nine of ten, but about one magnetic run in fifty ended in another state."}, "notes": ["A learned potential took the relaxation's first steps, and DFT finished it. No distortion of lower symmetry was looked for, except any that an order of spins or orbitals brings, so the crystal may be unstable against one.", "The values with spin–orbit coupling rest on a further run, with no atom moved. All the others leave it out. In our tests on six compounds, our DFT code and VASP differed by 0.01 eV per atom on average in the coupling's effect on the formation energy.", "The hull is built from a list of measured and predicted phases of these elements, in the same method. Most of those were relaxed by a learned potential and then loosely by DFT, which in a few left the potential's cell as it was.", "In our tests the cohesive energies of 22 transition metals missed by 0.4 eV per atom on average, and a compound carries its elements' errors in proportion.", "The states at the Fermi level are averaged over about 0.1 eV.", "A label such as Ca1 counts that element's sites, in the structure's order.", "The formation energy is relative to fcc Ca, fcc Au and grey Sn.", "Our list of phases has no other structure of this formula, so none was compared.", "r²SCAN puts grey tin, the reference for Sn, about 0.1 eV per atom too far below white tin, the metal (against the real difference in Mehl et al., arXiv:2010.07168). So a metal's formation energy can be about 0.1 eV too high for each Sn atom, as our fit to measured intermetallics also finds, with a wide scatter. That changes its energy above the hull only where elemental Sn is a competing phase."], "structure": {"cell": {"a": 4.663, "b": 11.174, "c": 15.696}, "sites": [["Ca", "4c", 0, 0.1407, 0.25], ["Ca", "8f", 0, 0.4128, 0.1114], ["Au", "8f", 0, 0.2969, 0.6066], ["Sn", "4c", 0, 0.8483, 0.25], ["Sn", "8f", 0, 0.1212, 0.0355]], "relaxed_in": "r²SCAN", "before_relaxation": {"source": "a guess, made by putting other elements into a known structure and scaling its cell", "space_group": "Cmcm", "cell": {"a": 4.717, "b": 11.305, "c": 15.721}, "sites": [["Ca", "4c", 0, 0.1432, 0.25], ["Ca", "8f", 0, 0.4133, 0.1108], ["Au", "8f", 0, 0.2908, 0.6035], ["Sn", "4c", 0, 0.8535, 0.25], ["Sn", "8f", 0, 0.116, 0.0392]]}}, "values": {"formation_energy_eV_per_atom": -0.772, "energy_above_hull_meV_per_atom": 17, "cohesive_energy_eV_per_atom": 3.63, "band_gap_eV": 0.0, "states_at_fermi_level_per_eV_per_atom": 0.35, "unenhanced_sommerfeld_coefficient_mJ_per_K2_per_mol_of_atoms": 0.83, "density_g_per_cm3": 7.07, "volume_Å3_per_atom": 25.56, "magnetic_order": "none", "formation_energy_with_spin_orbit_eV_per_atom": -0.785, "band_gap_with_spin_orbit_eV": 0.0, "states_at_fermi_level_with_spin_orbit_per_eV_per_atom": 0.36, "dimensions_of_bonding": 3, "is_polar": false, "nearest_neighbours_Å": {"Au–Sn": 2.74, "Ca–Au": 3.24, "Ca–Sn": 3.27}, "neighbours": {"Ca1": "5 Sn (1 at 3.27, 2 at 3.29 and 2 at 3.37 Å), 4 Au at 3.31 Å and 6 Ca (2 at 3.74 and 4 at 4.08 Å)", "Ca2": "4 Au (1 at 3.24, 2 at 3.31 and 1 at 3.66 Å), 7 Sn at 3.27 to 3.50 Å and 4 Ca (1 at 3.74, 1 at 4.00 and 2 at 4.08 Å)", "Au": "4 Sn (2 at 2.74, 1 at 2.77 and 1 at 2.97 Å) and 6 Ca (1 at 3.24, 4 at 3.31 and 1 at 3.66 Å)", "Sn1": "2 Au at 2.77 Å (108° apart) and 7 Ca (5 at 3.27 and 2 at 3.29 Å)", "Sn2": "3 Au (2 at 2.74 and 1 at 2.97 Å), 1 Sn at 2.93 Å and 6 Ca at 3.30 to 3.50 Å"}, "lowest_mixture_of_other_formulas": [{"formula": "CaAuSn", "space_group": "Pnma", "share_of_atoms": 0.562, "formation_energy_eV_per_atom": -0.802, "structure_is_from": "the Materials Project"}, {"formula": "Ca3AuSn3", "space_group": "C2/m", "share_of_atoms": 0.438, "formation_energy_eV_per_atom": -0.772, "structure_is_from": "Alexandria"}], "energy_above_that_mixture_meV_per_atom": 17}, "notes_on_the_results": {"notes": ["No moments survive from a start with parallel spins."]}, "run_times": {"relaxation_and_ground_state": ["The learned potential PET-MAD, first guess at the structure, which DFT may not use (16 atoms): 17 s on 4 vCPUs (AMD EPYC).", "Our DFT code, r²SCAN single point, 2 runs (16 atoms): 26 s (96 k-points, light settings) and 35 s (24 k-points, spin-polarised) on 4 vCPUs (Intel Xeon).", "Our DFT code, r²SCAN single point, 2 runs (16 atoms): 21 s (288 k-points) and 24 s (96 k-points, spin-polarised, light settings) on 16 vCPUs (Intel Xeon).", "Our DFT code, r²SCAN relaxation (16 atoms, 120 k-points, 5 steps): 31 s on 16 vCPUs (Intel Xeon).", "Our DFT code, r²SCAN single point with band energies (16 atoms, 120 k-points, bands at 112 k-points): 31 s on 16 vCPUs (Intel Xeon).", "Our DFT code, r²SCAN single point with density of states (16 atoms, 54 k-points, 432-point k-mesh for the density of states): 32 s on 16 vCPUs (Intel Xeon).", "Our DFT code, r²SCAN+SOC single point with density of states (16 atoms, 54 k-points, 432-point k-mesh for the density of states): 2.9 min on 16 vCPUs (Intel Xeon).", "Together these used 89 vCPU-minutes."]}}